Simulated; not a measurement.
{"formula": "TeS2O8", "space_group": "C2/m", "property": "phonon spectrum", "method": {"name": "harmonic phonons by finite displacements in r²SCAN+rVV10", "program": "Our DFT code for the forces and phonopy 4.13 for the dynamical matrices, with our own scripts for the force constants, their interpolation and the sums", "known_error": "In our tests of r²SCAN, 11 of 136 crystals with a measured structure had an imaginary mode, and in 7 crystals whose lowest mode was at 20i to 73i cm⁻¹, VASP's lay within 9 cm⁻¹ of it. Those tests had phonopy's usual interpolation, and not this one, which hasn't been tested against measurement. It's least sure for the softest sound waves, which it can make too stiff or too soft, above all in layers, chains or molecules."}, "notes": ["The force constants are from frozen waves at 6 distinct wavevectors, on a superlattice that is at least 9 Å across.", "The LO–TO splitting is from Born charges and ε∞ found by perturbation theory in our DFT code with r²SCAN.", "The optical frequencies at Γ are without the shift of the longitudinal modes.", "The zone's boundary is listed only where a wave doubles the cell.", "A negative frequency is an imaginary one.", "Wavevectors q are in the reciprocal axes of the conventional cell.", "The values leave out spin–orbit coupling.", "The remaining notes are on the crystal's structure and ground state.", "The gap in r²SCAN+rVV10 is typically 20 to 30% too narrow, by our tests."], "caution": "Some of these results are doubtful; see the notes after them.", "structure": {"cell": {"a": 9.919, "b": 6.118, "c": 4.952, "beta": 103.39}, "sites": [["Te", "2a", 0, 0, 0], ["S", "4i", 0.2023, 0, 0.6743], ["O", "4i", 0.1683, 0, 0.3615], ["O", "4i", 0.349, 0, 0.7748], ["O", "8j", 0.1292, 0.1923, 0.7712]], "relaxed_in": "r²SCAN+rVV10", "starting_structure": "a calculated one from the Alexandria database"}, "values": {"has_imaginary_modes": true, "most_imaginary_frequency_cm-1": -150, "most_imaginary_at": "q = (1, 0, 0)", "highest_frequency_cm-1": 1363, "optical_frequencies_at_gamma_cm-1": [-134, -82, 104, 111, 142, 142, 180, 196, 197, 245, 254, 290, 365, 378, 453, 487, 534, 553, 561, 582, 617, 652, 890, 894, 925, 936, 958, 977, 1305, 1312], "highest_longitudinal_frequency_at_gamma_cm-1": 1361, "frequencies_at_zone_boundary_cm-1": {"q = (1, 0, 0)": [-150, -94, -25, 63, 78, 96, 114, 133, 151, 178, 179, 195, 242, 292, 322, 368, 376, 442, 503, 539, 559, 564, 574, 639, 647, 895, 906, 935, 938, 959, 961, 1297, 1363], "q = (1/2, 1/2, 0)": [-139, -84, 35, 61, 67, 90, 113, 134, 147, 175, 186, 197, 240, 288, 295, 366, 377, 447, 495, 536, 559, 564, 578, 631, 649, 890, 908, 934, 936, 958, 977, 1313, 1324], "q = (0, 0, 1/2)": [-135, -100, 57, 83, 86, 109, 122, 137, 164, 171, 187, 204, 237, 284, 300, 341, 392, 454, 512, 554, 560, 561, 568, 642, 646, 888, 888, 925, 935, 980, 1129, 1306, 1308], "q = (1/2, 1/2, 1/2)": [-128, -89, 44, 93, 108, 108, 114, 139, 163, 165, 183, 214, 230, 261, 302, 360, 376, 462, 508, 552, 554, 560, 571, 630, 652, 884, 908, 926, 932, 980, 1084, 1307, 1312], "q = (1, 0, 1/2)": [-108, -74, 77, 84, 84, 101, 114, 148, 153, 175, 176, 218, 227, 240, 302, 359, 376, 468, 503, 548, 550, 559, 579, 619, 660, 891, 911, 929, 933, 975, 1056, 1312, 1321]}, "dispersion_cm-1": {"(ζ, 0, 0)": {"ζ = 0": [-134, -81, 0, 0, 0, 104, 111, 142, 142, 181, 196, 197, 245, 290, 325, 365, 378, 459, 487, 538, 553, 561, 582, 636, 652, 890, 906, 936, 939, 958, 977, 1305, 1363], "ζ = 1/2*": [-134, -68, -6, 58, 72, 89, 113, 142, 148, 171, 185, 205, 241, 284, 321, 365, 379, 448, 497, 539, 557, 559, 579, 639, 648, 899, 903, 935, 938, 957, 967, 1301, 1363], "ζ = 1": [-150, -94, -25, 63, 78, 96, 114, 133, 151, 178, 179, 195, 242, 292, 322, 368, 376, 442, 503, 539, 559, 564, 574, 639, 647, 895, 906, 935, 938, 959, 961, 1297, 1363]}, "(0, ζ, 0)": {"ζ = 0": [-127, -82, 0, 0, 0, 104, 114, 142, 142, 180, 196, 203, 245, 254, 290, 365, 379, 453, 487, 534, 561, 573, 582, 617, 652, 894, 915, 925, 936, 958, 977, 1305, 1312], "ζ = 1/2*": [-122, -74, 50, 66, 80, 87, 110, 140, 145, 177, 178, 203, 244, 266, 293, 364, 378, 447, 495, 535, 559, 568, 574, 630, 648, 894, 913, 930, 939, 957, 971, 1303, 1327], "ζ = 1": [-150, -94, -25, 63, 78, 96, 114, 133, 151, 178, 179, 195, 242, 292, 322, 368, 376, 442, 503, 539, 559, 564, 574, 639, 647, 895, 906, 935, 938, 959, 961, 1297, 1363]}, "(0, 0, ζ)": {"ζ = 0": [-134, 0, 0, 0, 104, 111, 142, 142, 176, 196, 197, 245, 254, 290, 300, 365, 378, 485, 487, 535, 553, 561, 582, 622, 652, 890, 918, 936, 958, 977, 1115, 1305, 1314], "ζ = 1/4*": [-98, 40, 47, 74, 97, 113, 129, 132, 159, 174, 209, 227, 236, 279, 294, 351, 387, 463, 506, 543, 554, 562, 578, 622, 657, 895, 906, 928, 944, 972, 1125, 1304, 1312], "ζ = 1/2": [-135, -100, 57, 83, 86, 109, 122, 137, 164, 171, 187, 204, 237, 284, 300, 341, 392, 454, 512, 554, 560, 561, 568, 642, 646, 888, 888, 925, 935, 980, 1129, 1306, 1308]}}, "density_of_states": {"bin_width_cm-1": 100, "percent_of_modes": [10, 18, 12, 6, 4, 14, 6, 0, 4, 13, 2, 0, 0, 6], "percent_imaginary": 4.7}, "mean_frequency_cm-1": null, "zero_point_energy_meV_per_atom": null, "vibrational_entropy_J_per_K_mol_atoms": null, "isochoric_heat_capacity_J_per_K_mol_atoms": null}, "ground_state": {"method": "r²SCAN+rVV10", "program": "our DFT code", "energy_above_hull_meV_per_atom": 100, "magnetic_order": "none"}, "notes_on_the_results": {"notes": ["For the interpolation, each force constant, apart from the dipoles' part, which is summed by Ewald's method, is shared among its pair's periodic images, with weights that fall as the seventh power of their distance, and the shares are then adjusted to meet Born and Huang's conditions of rotational invariance and zero stress. That leaves the modes at the superlattice's own wavevectors as they were calculated.", "There are imaginary modes at 6 of the 6 wavevectors that were calculated. The lowest calculated mode is 150i cm⁻¹ at the zone-boundary point q = (1, 0, 0). It has 84% of its kinetic energy on O and 16% on Te. O moves furthest. So the crystal would distort at 0 K, unless zero-point motion prevents it. Heat can make such a structure stable, which harmonic phonons can't show.", "The sums over the modes don't count as values, since they need every mode to be real. With every imaginary mode, which is 4.7% of all, taken as a real one of the same size, the sums over the zone give a mean frequency of 478 cm⁻¹, a zero-point energy of 89.0 meV per atom, and at 298 K an entropy of 19.6 and a heat capacity of 16.4 J/(K·mol of atoms). The lowest gap in the spectrum runs from 327 to 341 cm⁻¹.", "The dispersion's lines are in the reciprocal axes of the conventional cell, and run from Γ up to the wave that doubles the primitive cell. A point with * is interpolated, which is least sure for the lowest branches, and can make a real mode imaginary, or an imaginary one real. At ζ = 0 the longitudinal modes have their shift for that direction. On a superlattice under 10 Å across, a low mode with * can be off by half or more, as one was in our test of HfVGe."]}, "run_times": {"this_property": ["Our DFT code, r²SCAN+rVV10 single point (11 atoms, 192 k-points): 23 s on 4 vCPUs (AMD EPYC).", "Our DFT code, r²SCAN+rVV10 single point, 91 runs: from 7 s (11 atoms, 192 k-points) to 40 s (22 atoms, 96 k-points) on 16 vCPUs, summing to 22 min.", "Our DFT code, r²SCAN DFPT permittivity and Born charges with their ground state (11 atoms, 105 k-points, further k-points of its own for the field's response): 12 s on 16 vCPUs (AMD EPYC).", "phonopy, phonon spectrum and thermal properties from given force constants (11 atoms): 3 s on 4 vCPUs (AMD EPYC).", "phonopy, phonon spectrum and thermal properties from given force constants (11 atoms): 32 s on 1 vCPU (Intel Xeon).", "phonopy, phonon density of states from given force constants (11 atoms): 11 s on 1 vCPU (Intel Xeon).", "phonopy, phonon dispersion from given force constants (11 atoms): 1 s on 1 vCPU (Intel Xeon).", "Together these used 6.1 vCPU-hours."]}}